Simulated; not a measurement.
{"formula": "Pd5AgS", "space_group": "P4/mmm", "property": "electric field gradients and quadrupole couplings", "method": {"name": "r²SCAN", "program": "dft", "known_error": "In our tests on 74 crystals, 83 quadrupole couplings of various elements lay typically 10% from the measured ones, and within 25% four times in five, though small ones can be far off."}, "notes": ["The gradients are for atoms at rest. Vzz is the tensor's principal value of largest size. A coupling is the size of eQVzz/h, for the isotope's tabulated quadrupole moment Q (Stone, IAEA, INDC(NDS)-0833, 2021). A site's number counts its element's sites in the structure's order."], "caution": "Some of these results are doubtful; see the notes after them.", "structure": {"cell": {"a": 3.948, "c": 6.955}, "sites": [["Pd", "1a", 0, 0, 0], ["Pd", "4i", 0, 0.5, 0.2942], ["Ag", "1c", 0.5, 0.5, 0], ["S", "1b", 0, 0, 0.5]], "relaxed_in": "r²SCAN", "starting_structure": "a calculated one from the Alexandria database"}, "values": {"sites": {"Pd1": {"Vzz_1e21_V_per_m2": null}, "Pd2": {"Vzz_1e21_V_per_m2": null}, "Ag": {"Vzz_1e21_V_per_m2": null}, "S": {"Vzz_1e21_V_per_m2": 0.24, "asymmetry": 0.0, "Vzz_axis": "along c", "isotope": "33S", "quadrupole_coupling_size_MHz": 0.41, "highest_NQR_line_MHz": 0.205}}}, "ground_state": {"method": "r²SCAN", "program": "dft", "energy_above_hull_meV_per_atom": 35, "magnetic_order": "none"}, "notes_on_the_results": {"notes": ["In 10²¹ V/m², Vzz comes out as +0.69 (asymmetry 0.00) at Pd1 and +3.23 (asymmetry 0.80) at Pd2. That isn't given as a value, since it's what is left of large parts that cancel, on which our codes have disagreed.", "In 10²¹ V/m², Vzz comes out as +0.25 (asymmetry 0.00) at Ag. That isn't given as a value, since it changes much with the k-points.", "By Löwdin's projections, S's p orbital along the axis of Vzz holds 1.42 electrons, and the two across it 1.43 each on average. These counts move charge from anions to cations, so they compare only between sites with like neighbours, and to about 0.03 electron. In our tests an imbalance of under 0.2 electron followed the gradient poorly."]}, "run_times": {"this_property": ["r²SCAN single point with electric field gradients (7 atoms, 3,600 k-points): 12 s on 16 vCPUs (AMD EPYC).", "r²SCAN single point with electric field gradients (7 atoms, 1,728 k-points): 25 s on 4 vCPUs (AMD EPYC).", "r²SCAN single point (7 atoms, 810 k-points): 17 s on 4 vCPUs (AMD EPYC).", "Together these used 6.0 vCPU-minutes."]}}